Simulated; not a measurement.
{"formula": "Sr3Mg3Al8", "space_group": "Immm", "property": "relaxed structure and formation energy", "method": {"name": "r²SCAN", "program": "dft", "known_error": "On alloys and other crystals with few anions or none in our tests, it missed measured formation enthalpies by 0.05 eV per atom and volumes by 1.5% on average. Its competing phases and elements may have used one too. Put on one zero, their energies agreed within 0.13 meV per atom in nine of ten, but about one magnetic run in fifty ended in another state."}, "notes": ["A learned potential took the relaxation's first steps, and DFT finished it. No distortion of lower symmetry was looked for, except any that an order of spins or orbitals brings, so the crystal may be unstable against one.", "The hull is built from a list of measured and predicted phases of these elements, in the same method. Most of those were relaxed by a learned potential and then loosely by DFT, which in a few left the potential's cell as it was.", "The states at the Fermi level are averaged over about 0.1 eV.", "A label such as Sr1 counts that element's sites, in the structure's order.", "The formation energy is relative to fcc Sr (ferromagnetic in r²SCAN, unlike the real metal; the moments lower it by about 8 meV per atom), hcp Mg and fcc Al.", "Our list of phases has no other structure of this formula, so none was compared."], "values": {"formation_energy_eV_per_atom": -0.216, "energy_above_hull_meV_per_atom": 12, "cohesive_energy_eV_per_atom": 3.02, "band_gap_eV": 0.0, "states_at_fermi_level_per_eV_per_atom": 0.28, "unenhanced_sommerfeld_coefficient_mJ_per_K2_per_mol_of_atoms": 0.65, "density_g_per_cm3": 2.78, "volume_Å3_per_atom": 23.53, "magnetic_order": "none", "dimensions_of_bonding": 3, "is_polar": false, "nearest_neighbours_Å": {"Al–Al": 2.7, "Mg–Al": 2.84, "Mg–Mg": 3.11, "Sr–Al": 3.3}, "neighbours": {"Sr1": "12 Al (8 at 3.49 and 4 at 3.51 Å) and 4 Mg at 3.82 Å", "Sr2": "10 Al (4 at 3.30, 4 at 3.35 and 2 at 3.49 Å) and 4 Mg (2 at 3.47 and 2 at 3.58 Å)", "Mg1": "4 Mg at 3.11 Å, 4 Al at 3.18 Å and 4 Sr at 3.58 Å [cuboctahedron]", "Mg2": "6 Al (2 at 2.84 and 4 at 3.13 Å), 2 Mg at 3.11 Å and 4 Sr (2 at 3.47 and 2 at 3.82 Å)", "Al1": "3 Al (2 at 2.70 and 1 at 2.77 Å), 3 Mg (2 at 3.13 and 1 at 3.18 Å) and 4 Sr (2 at 3.35, 1 at 3.49 and 1 at 3.51 Å)", "Al2": "4 Al (2 at 2.70, 1 at 2.71 and 1 at 2.77 Å), 1 Mg at 2.84 Å and 4 Sr (2 at 3.30 and 2 at 3.49 Å)"}, "lowest_mixture_of_other_formulas": [{"formula": "SrMgAl3", "space_group": "I-4m2", "share_of_atoms": 0.782, "formation_energy_eV_per_atom": -0.228, "structure_is_by_analogy": true}, {"formula": "SrAl2", "space_group": "Imma", "share_of_atoms": 0.153, "formation_energy_eV_per_atom": -0.3, "structure_is_from": "the Materials Project"}, {"formula": "Sr2Mg17", "space_group": "P6_3/mmc", "share_of_atoms": 0.065, "formation_energy_eV_per_atom": -0.053, "structure_is_from": "the Materials Project"}], "energy_above_that_mixture_meV_per_atom": 12}, "structure": {"cell": {"a": 4.572, "b": 10.333, "c": 13.947}, "sites": [["Sr", "2a", 0, 0, 0], ["Sr", "4i", 0, 0, 0.3023], ["Mg", "2d", 0.5, 0, 0.5], ["Mg", "4h", 0, 0.2036, 0.5], ["Al", "8l", 0, 0.2706, 0.1524], ["Al", "8l", 0, 0.3686, 0.3375]], "relaxed_in": "r²SCAN", "before_relaxation": {"source": "a calculated one from the Alexandria database", "space_group": "Immm", "cell": {"a": 4.602, "b": 10.301, "c": 13.967}, "sites": [["Sr", "2a", 0, 0, 0], ["Sr", "4i", 0, 0, 0.3015], ["Mg", "2d", 0.5, 0, 0.5], ["Mg", "4h", 0, 0.2022, 0.5], ["Al", "8l", 0, 0.2719, 0.1507], ["Al", "8l", 0, 0.3682, 0.3368]]}}, "notes_on_the_results": {"notes": ["The relaxed crystal is itself among the listed phases, one from Alexandria.", "No moments survive from a start with parallel spins.", "Its electrons could fill whole bands, but these overlap the next by at least 1.23 eV."]}, "run_times": {"relaxation_and_ground_state": ["The learned potential PET-MAD, first guess at the structure, which DFT may not use (14 atoms): 11 s on 4 vCPUs (AMD EPYC).", "r²SCAN single point, 3 runs (14 atoms): from 9 s (96 k-points, light settings) to 18 s (45 k-points, spin-polarised) on 4 vCPUs (AMD EPYC), summing to 44 s.", "r²SCAN single point (14 atoms, 288 k-points): 10 s on 16 vCPUs (AMD EPYC).", "r²SCAN relaxation, 2 runs (14 atoms, 4 steps): 8 s (135 k-points) and 9 s (288 k-points) on 16 vCPUs (AMD EPYC).", "r²SCAN single point with band energies (14 atoms, 135 k-points, bands at 148 k-points): 24 s on 16 vCPUs (AMD EPYC).", "Together these used 17 vCPU-minutes."]}}